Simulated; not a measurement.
{"formula": "Be2C", "space_group": "Fm-3m", "property": "point defect", "of": {"defect": "N on C's site"}, "method": {"name": "DD-RSH-CAM supercell at one k-point, with the atoms held where r²SCAN left them after a search in PBEsol, and corrected for its size", "program": "VASP 6.6.1, with our DFT code for the band gap and the permittivities, and pydefect 0.10.1 for the correction", "known_error": "Seventeen donors' levels were 0.19 eV from measured ones on average, but the six deeper than 0.1 eV were 0.4 off and the worst 1.7."}, "notes": ["Charges from +1 to −1 were calculated, in a supercell of 108 atoms whose images lie 9.7 Å apart. There, at one mean-value k-point, away from Γ, VASP relaxed nine defect structures with PBEsol, and then, with r²SCAN, the best at each charge that the defect held. A relaxation stops, often at its first step in the second functional, once it is predicted to gain under 4 meV more in the first or 8 meV in the second, and that gain is counted. One that runs out of steps may have up to 50 meV left. The size correction (after Kumagai and Oba) uses a static permittivity of 14.5.", "Only the nearest neighbours are listed, so longer bonds may be left out.", "A shallow level's depth isn't the hybrid's own, since the model takes its mass and permittivity from the study in r²SCAN.", "The remaining notes are on the crystal's structure and ground state.", "The gap in r²SCAN is typically 20 to 30% too narrow, by our tests."], "caution": "Some of these results are doubtful; see the notes after them.", "values": {"host_band_gap_eV": 2.07, "stable_charges": [1, 0], "transition_levels": [{"charges": "+1/0", "above_valence_band_eV": 2.05, "below_conduction_band_eV": 0.02, "kind": "shallow donor"}]}, "structure": {"cell": {"a": 4.321}, "sites": [["Be", "8c", 0.25, 0.25, 0.25], ["C", "4a", 0, 0, 0]], "relaxed_in": "r²SCAN", "starting_structure": "a measured one from the Crystallography Open Database"}, "ground_state": {"method": "r²SCAN", "program": "our DFT code", "energy_above_hull_meV_per_atom": 0, "magnetic_order": "none"}, "notes_on_the_results": {"notes": ["VASP then ran DD-RSH-CAM on two of the defect's structures and on the perfect cell, with the atoms held. Those are the states that were stable in r²SCAN or might become so, and the hybrid hasn't tested any other charge. The valence-band top is the perfect cell's highest level, moved by r²SCAN's step from its k-point to the true top, and the gap of 2.1 eV is DD-RSH-CAM's by our DFT code. DD-RSH-CAM's share of exact exchange falls from 100% at short range to 15% at long range, which is the inverse of the crystal's electronic permittivity, and is half way between at 0.3 Å.", "As the Fermi level rises through the gap, the defect's charge goes from +1 to 0. (+1/0) is shallow: no deeper state of its electron was found, and a hydrogen-like model with a calculated band mass of 0.29 free-electron masses binds it by roughly 0.019 eV. No negative state was found to be stable in the gap.", "Counting from the valence-band top, the study from r²SCAN's energies, in HSE06's gap of 1.9 eV, has (+1/0) shallow, about 0.019 eV from the conduction-band bottom by a hydrogen-like model.", "At a charge of +1, it has 8 Be at 1.91 Å, where C had 8 Be at 1.87 Å.", "In DD-RSH-CAM some of the charge is in a band at a charge of 0, so that state is left out.", "At a charge of −1 the extra electrons spread widely from each of the search's usual starting structures that settled in PBEsol, whose conduction band lies too low. So three distorted starting structures were relaxed again at a k-point where that band lies 0.92 eV higher. None gave a settled structure with those electrons localised in the gap. A DX centre isn't ruled out.", "These further numbers aren't settled. A state at a charge of 0 isn't counted, since some of the charge is in a band. If it is counted, then by DD-RSH-CAM's own states, at +1 and 0, (+1/0) lies 0.17 eV inside the conduction band. The energy of so spread an electron depends on the cell. At its one k-point, the perfect crystal's lowest empty level lies 0.80 eV above the conduction-band bottom, and the electron gains up to 0.31 eV by exchange with itself."]}, "run_times": {"this_property": ["Our DFT code, r²SCAN DFPT permittivity and Born charges with their ground state (3 atoms, 432 k-points, further k-points of its own for the field's response): 7 s on 4 vCPUs (AMD EPYC).", "Our DFT code, RPA@r²SCAN dielectric matrix at one q-point with its ground state (3 atoms, 3×3×3 k-mesh, 181 empty bands, 150 eV screening cutoff): 1 s on 4 vCPUs (Intel Xeon).", "Our DFT code, DD-RSH-CAM single point (3 atoms, 432 k-points): 3 s on 16 vCPUs (AMD EPYC).", "Our DFT code, DD-RSH-CAM's screened stand-in single point with band energies (3 atoms, 432 k-points, bands at 1 k-point): 4 s on 16 vCPUs (AMD EPYC).", "Our DFT code, r²SCAN single point (3 atoms, 432 k-points): 4 s on 4 vCPUs (AMD EPYC).", "Our DFT code, HSE06 single point with band energies (3 atoms, 432 k-points, bands at 1 k-point): 5 s on 16 vCPUs (AMD EPYC).", "Our DFT code, r²SCAN single point with band energies (3 atoms, 10×10×10 k-mesh, bands at 4 k-points): 4 s on 4 vCPUs (AMD EPYC).", "Our DFT code, r²SCAN DFPT Γ-point phonons, permittivity and Born charges with their ground state (3 atoms, 432 k-points, further k-points of its own for the field's response): 6 s on 4 vCPUs (AMD EPYC).", "pydefect, finite-size charge corrections, 9 runs: 2 s each on 4 vCPUs, summing to 18 s.", "Its runs, timed or not, include those on the perfect crystal, and the semilocal search for the defect's structures."]}}